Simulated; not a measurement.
{"formula": "Cs2AgHgCl6", "space_group": "I4/mmm", "property": "effective masses", "method": {"name": "r²SCAN+rVV10 without spin–orbit coupling or phonons, as the bare bands' conductivity masses, averaged over each edge's carriers at 300 K", "program": "The DFT code and BoltzTraP2 26.3.1", "known_error": "We have no test on magnets, whose masses depend strongly on the functional."}, "notes": ["A carrier's mass is the harmonic mean over directions.", "The distance to the next band is the least at one k-point, among the states within 0.1 eV of the edge.", "The masses are averaged over magnetic domains.", "The moments are held in their order, which a real crystal may have lost at 300 K. Another order, even of nearly the same energy, can halve or double a heavy mass.", "The remaining notes are on the crystal's structure and ground state.", "r²SCAN+rVV10 can choose the wrong magnetic order, or give one to a crystal that really has none."], "caution": "Some of these results are doubtful; see the notes after them.", "structure": {"cell": {"a": 7.427, "c": 10.515}, "sites": [["Cs", "4d", 0, 0.5, 0.25], ["Ag", "2a", 0, 0, 0], ["Hg", "2b", 0, 0, 0.5], ["Cl", "4e", 0, 0, 0.2709], ["Cl", "8h", 0.2344, 0.2344, 0]], "relaxed_in": "r²SCAN+rVV10", "starting_structure": "a calculated one, made by putting other elements into a structure from the Materials Project or the Crystallography Open Database and relaxing it with the learned potential PET-OMat"}, "values": {"electron_mass_mₑ": 1.2, "electron_masses_by_direction_mₑ": {"in the ab plane": 1.6, "along c": 0.86}, "electron_density_of_states_mass_mₑ": 2.9, "effective_density_of_conduction_states_at_300_K_per_cm3": 1.2e+20, "distance_to_the_next_conduction_band_of_its_spin_eV": 2.05, "hole_mass_mₑ": 0.88, "hole_masses_by_direction_mₑ": {"in the ab plane": 0.74, "along c": 1.4}, "hole_density_of_states_mass_mₑ": 2.3, "effective_density_of_valence_states_at_300_K_per_cm3": 8.8e+19, "distance_to_the_next_valence_band_of_its_spin_eV": 0.51}, "ground_state": {"method": "r²SCAN+rVV10", "program": "dft", "energy_above_hull_meV_per_atom": 9, "magnetic_order": "antiferromagnetic"}, "notes_on_the_results": {"notes": ["The gap of these bands, 0.18 eV, is well under HSE06's, 0.87, so their edges may be other states than the real ones, or have other shapes.", "The magnetic cell is twice as large as the crystal's primitive cell. That folds the bands, so the next band can be the same one, brought from another wavevector.", "The remaining notes are on the crystal's structure and ground state.", "In r²SCAN+rVV10, a gap as narrow as this crystal's is often half the real one, or less."]}, "run_times": {"this_property": ["r²SCAN+rVV10 single point with band energies, 7 runs (20 atoms, 256 k-points, spin-polarised): from 76 s (bands at 1 k-point) to 5.0 min (bands at 320 k-points) on 16 vCPUs (Intel Xeon), summing to 21 min.", "BoltzTraP2, band interpolation and Boltzmann transport (20 atoms, 4 bands, 750 irreducible k-points): 15 s on 4 vCPUs (AMD EPYC).", "Together these used 5.5 vCPU-hours."]}}